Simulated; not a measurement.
{"formula": "AlN", "space_group": "P6_3mc", "property": "relaxed structure and ground state", "method": {"name": "rVV10", "program": "VASP 6.6.1", "in_general": "The crystal is relaxed with density functional theory in VASP, a plane-wave PAW code, using rVV10, a nonlocal van der Waals functional, with spin. DFT starts from a learned potential's guess (PET-MAD or PET-OMat) where that lies near the starting structure, and from the starting structure too where the guess goes far. A few collinear magnetic orders are tried wherever a moment survives, and the relaxation keeps the starting symmetry unless such an order lowers it. All this is at 0 K, for perfectly ordered crystals, without zero-point energy, spin–orbit coupling or a Hubbard U. VASP gives the energies, forces and stresses, and our own optimiser moves the atoms and the cell, with the stress corrected for the finite cutoff."}, "structure": {"cell": {"a": 3.137, "c": 5.041}, "sites": [["Al", "2b", "1/3", "2/3", 0], ["N", "2b", "1/3", "2/3", 0.3809]], "relaxed_in": "rVV10", "starting_structure": "a measured one from the Crystallography Open Database", "before_relaxation": {"space_group": "P6_3mc", "cell": {"a": 3.111, "c": 4.978}, "sites": [["Al", "2b", "1/3", "2/3", 0], ["N", "2b", "1/3", "2/3", 0.385]]}}, "values": {"volume_Å3_per_atom": 10.74, "density_g_per_cm3": 3.17, "formation_energy_eV_per_atom": -1.506, "band_gap_eV": 4.02, "least_direct_gap_eV": 4.02, "magnetic_order": "none"}, "measured": ["Measured at an unlisted temperature: a = 3.111 Å and c = 4.978 Å (Wyckoff, Crystal Structures, volume 1, 1963; COD 9008860). The relaxed volume is 3.0% larger. In the measured cell, the relaxed fractional coordinates put every atom within 0.01 Å of its measured place."], "notes_on_the_results": {"notes": ["Relaxed AlN: space group P6_3mc, 4 atoms in the primitive cell, 10.74 Å³ per atom, 3.17 g/cm³", "Neighbours: Al has 4 N (3 at 1.91 and 1 at 1.92 Å) [AlN₄ tetrahedron]. N has 4 Al (3 at 1.91 and 1 at 1.92 Å). The shortest Al–Al distance is 3.10 Å.", "Formation energy: −1.506 eV per atom, from fcc Al (space group Fm-3m) and N₂ molecules.", "Magnetism: no moments survive from a start with parallel spins.", "Band gap (rVV10): 4.02 eV, direct, at Γ."]}, "run_times": {"this_calculation": ["VASP, rVV10 single point, 2 runs (4 atoms): 13 s (144 k-points, spin-polarised, light settings) and 13 s (600 k-points) on 16 vCPUs (Intel Xeon).", "The learned potential PET-OMat, finite-difference Hessian to precondition DFT's relaxation (4 atoms): 12 s on 4 vCPUs (AMD EPYC).", "VASP, rVV10 relaxation (4 atoms, 144 k-points, 3 steps): 18 s on 16 vCPUs (AMD EPYC).", "VASP, rVV10 single point with band energies (4 atoms, 320 k-points, bands at 128 k-points): 21 s on 16 vCPUs (AMD EPYC).", "Together these used 18 vCPU-minutes."]}}